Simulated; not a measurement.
{"reaction": "[MoF₆(OH)]⁻ + HF ⇌ [MoF₇]⁻ + H₂O", "what": "Exchange of hydroxide, oxide or water for HF, to give Mo(VI) with 7 × fluoride, at a net charge of −1", "ligand": {"name": "fluoride", "as_a_neutral_molecule": "HF", "SMILES_without_its_movable_protons,_and_with_its_donors_numbered": "[F-:1]"}, "about": "An equilibrium in water at 25 °C and infinite dilution, of the sort that decides what wet etches, cleans and polishes dissolve and keep in solution. A complex here has one central atom, and is given in its lowest form found, with whatever number of bound waters that has. Ions and ligands are crossed to fill series, so many of these species would really precipitate, polymerise or react further, or form too slowly to be seen, and none of that is considered.", "series": ["Exchange of hydroxide, oxide or water for HF, to give M(VI) with 7 × fluoride, at a net charge of −1", "Exchange of hydroxide, oxide or water for L, with a charge of 0, to give Mo(VI) with 7 × L, at a net charge of −1", "Exchange of hydroxide, oxide or water for HF, to give Mo(VI) with n × fluoride, at a net charge of −1", "Exchange of hydroxide, oxide or water for HF, to give Mo(VI) with 7 × fluoride, at a net charge of q"], "method": {"solvent": "There are two models of the water, both inside a continuum. The fuller one gives each solute 12 explicit outer waters, beyond any that are bound to its centre. The other has no outer waters. The continuum has no hydrogen bonds, and hydrates small or highly charged ions too weakly, so without outer waters a reaction that neutralises charge is often too favourable by many powers of ten.", "structures": "The learned potential OrbMol-v2, with a cheap continuum and corrections from DFT, searched the number of bound waters, the donors, the protons' places, the shape and the conformation. The lowest forms were then relaxed in B3LYP-D4 by PySCF, in C-PCM water with SMD's radii, with def2-SVP on H to F, def2-TZVP on heavier atoms (less the main groups' f functions), and diffuse functions on N, chalcogens and halogens. They were ranked by their free energy in ωB97M-V, the main method, less 8 kJ/mol for each bound water, which is our estimate of its gain from outer waters. The lowest was given outer waters, as were any close second and any likely form with one or two more bound waters, which may last only among outer ones. The lowest of those was then taken, by that method and the potential's vibrations, or by DFT's own where those were in doubt. It's used in every method. The model with no outer waters uses the form from which that cluster was begun, which needn't be its own lowest. Except under its clusters, a species is described below as it is with no outer waters.", "outer_waters": "The learned potential searched about 250 arrangements of the outer waters on that form, and B3LYP-D4 relaxed the whole of the likeliest cluster in which the solute keeps its protons and ligands. Its vibrations are from one-sided differences of DFT's forces, less the potential's estimate of their anharmonic error. A solute X has the chemical potential of X(H₂O)₁₂, less that of (H₂O)₁₂ at a twelfth of the liquid's concentration. One minimum so stands for the liquid's many arrangements. Bound waters may come off as it relaxes, which leaves more than 12 outer ones, and those further ones are subtracted at water's own chemical potential. The solute's conformation isn't searched again among the waters, so it may keep an inner hydrogen bond that they would really open. A free ligand, or an ion with only water's ligands, usually has the mean of two or three independent searches. Any CCSD(T) value with outer waters is ωB97M-V's, plus what CCSD(T) changes in the reaction without them, in which each proton is for this counted as H₃O⁺ less H₂O. There is none if a species has another form among the waters.", "free_energies": "All methods share the terms for nuclear motion: a rigid rotor with B3LYP-D4's unscaled harmonic vibrations, from differences of its forces, with Grimme's free-rotor entropy for modes under about 100 cm⁻¹. Small imaginary wavenumbers, which waters' nearly free turns often give, count as real. The terms include the spin's multiplicity and the symmetry number, which for a complex and its clusters is that of its donors on the nearest ideal polyhedron, halved if it's chiral and its ligand isn't. A linear complex has the whole molecule's, if that is larger. Other forms, conformers and orbital degeneracy aren't counted. Solutes are at 1 mol/L, and water is the pure liquid.", "stand_ins": "So it searched again, with a closed-shell element standing in for the centre, for the forms and outer waters of [MoF₆(OH)]⁻, and for the forms and outer waters of [MoF₇]⁻. DFT relaxed both results with the real element, and the second was taken if it was clearly lower or a new form.", "energies": "Final energies are single points by PySCF, in the def2-TZVPD basis with density fitting, in SMD's continuum of water at 25 °C, with SMD18's radii for Br and I and at least 2 Å for each metal. Elements past Kr have def2's scalar-relativistic core potentials, and there is no other relativity, no spin–orbit coupling and no counterpoise correction. The second continuum is C-PCM, with 1.2 times the van der Waals radii (1.32 Å for H, and at least 2.4 Å for metals) and no surface tensions. The values in a vacuum are on the same structures. There most ions with two or more negative charges don't bind their last electrons, which only the basis holds in. CCSD(T) is a composite estimate of its basis limit in a vacuum, with ωB97M-V's solvation energy added: Hartree–Fock in quadruple zeta, MP2's correlation extrapolated from triple and quadruple zeta (both by PySCF), and Psi4's DLPNO-CCSD(T) less its local MP2 in triple zeta, with its normal cut-offs, but for a tight one on pairs and looser ones on triples. The bases are jun-cc-pV(n+d)Z for H, B to F and Al to Cl, cc-pwCVnZ for the d block, and aug-cc-pwCVnZ less its highest diffuse shell for the heavier p block, with core potentials from Cu on. The d block's outer cores and the heavier p block's d shells are correlated, and other cores are frozen. On 14 small reactions of ours, the local approximation was 0.014 eV (0.6% of their mean size) from canonical CCSD(T) on average, and at most 0.04 eV (3%), and bound every complex a little too weakly. The local approximation can err more for a metal's oxo ions than for other species. On seven such reactions it was within 0.04 eV of canonical CCSD(T) for four, and off by 1.0, 2.2 and 2.3 powers of ten for the rest, the last being for HMnO₄'s pKa with no outer waters, which it puts at −2.0 against the canonical −4.3 (about 50% off).", "water": "With outer waters, a water molecule's chemical potential is the step from (H₂O)₁₂ to (H₂O)₁₃, by the means of about 16 searches of each. Without them, it's that of one molecule in the continuum, at 55.34 mol/L.", "properties": "Charges, spins and Wiberg's bond orders are of ωB97M-V's orbitals in SMD, in intrinsic atomic orbitals that are built on the free atoms' Hartree–Fock orbitals. The frontier levels are that calculation's too, where the lowest empty one is often a diffuse state, and the dipole is about the centre of mass.", "tests": "Of 464 species that were searched again with twice the starts, 13 came out over 14 kJ/mol lower with outer waters, which is 2.5 powers of ten in a constant, and 13 as much higher. The largest fall was 25 kJ/mol. Of 925 searches of outer waters on ions that had several, 1 ended over 25 kJ/mol above their middle one, or the lower of two. Such a stray is left out, but wouldn't be noticed in a complex with a ligand, which nearly always has only one. In 189 reactions with no outer waters, ωB97M-V/def2-QZVPPD was 2.9 kJ/mol from the main method on average (4.2% of their free energies' mean size). In 189 reactions with no outer waters, ωB97M-V by Psi4 was 0.9 kJ/mol from the main method on average (1.3% of their free energies' mean size).", "runs": "The runs below include those on rival forms, whose warnings needn't apply to the forms that are used."}, "no_value_with_outer_waters": "No cluster of [MoF₆(OH)]⁻ lasted in DFT: in 5 attempts, a hydroxide or hydronium ion split off.", "results": [{"model": "with no outer waters", "equation": "[MoF₆(OH)]⁻ + HF ⇌ [MoF₇]⁻ + H₂O", "known_error": "We found too few measured constants of this sort to check it. As a rough guide, this is the check of our binding constants. Against 553 binding constants that were measured, or follow from measured constants, ωB97M-V's values with no outer waters were 9.3 powers of ten off on average (185% of their mean size), with a mean error of +9.3.", "log₁₀ K of exchange": {"ωB97M-V": 0.6, "PBE0-D3(BJ)": 0.6, "r²SCAN-D4": 1.7, "LC-ωPBE-D3(BJ)": 1.4, "CCSD(T)": -0.3}, "agreement": "The 5 methods differ in sign, and span 2.0. They share the structures and the model of the water, whose errors aren't in that spread.", "in_another_continuum": {"ωB97M-V in C-PCM": 0.3}}], "free_energy's_parts_kJ_per_mol": {"ωB97M-V energy in a vacuum": -30.0, "ωB97M-V SMD solvation": 16.6, "B3LYP-D4 nuclear motion, with spin and symmetry": 9.7, "total with no outer waters": -3.7}, "species": [{"species": "[MoF₆(OH)]⁻", "spin": "singlet", "coordination_number": 7, "shape": "capped octahedral", "opposite_each_other": ["F and OH"], "bonds_to_the_centre": [{"donor": "F", "B3LYP-D4_lengths_Å": [1.896, 1.896, 1.91, 1.916, 1.938, 1.939], "ωB97M-V_bond_orders": [0.69, 0.69, 0.67, 0.64, 0.61, 0.61]}, {"donor": "OH", "B3LYP-D4_lengths_Å": [1.865], "ωB97M-V_bond_orders": [1.04]}], "ωB97M-V_charges_e": {"Mo": 2.3, "F, on average": -0.51, "OH": -0.22}, "most_positive_proton": {"on": "O", "ωB97M-V_charge_e": 0.433, "B3LYP-D4_bond_length_Å": 0.976}, "ωB97M-V_levels_eV": {"highest filled": -12.186, "lowest empty": -1.833}, "ωB97M-V_dipole_D": 3.57, "ωB97M-V_SMD_solvation_energy_kJ_per_mol": -224.8, "CCSD_T1_diagnostic": 0.0231, "B3LYP-D4_zero_point_energy_kJ_per_mol": 71.8, "symmetry_number": 1, "searched": {"relaxations by the learned potential": 528, "constitutions ranked by DFT": 8, "forms that DFT began to relax": 9}}, {"species": "HF", "spin": "singlet", "most_positive_proton": {"on": "F", "ωB97M-V_charge_e": 0.511, "B3LYP-D4_bond_length_Å": 0.936}, "ωB97M-V_most_negative_donor's_charge_e": -0.51, "ωB97M-V_levels_eV": {"highest filled": -14.327, "lowest empty": 2.126}, "ωB97M-V_dipole_D": 2.17, "ωB97M-V_SMD_solvation_energy_kJ_per_mol": -17.9, "CCSD_T1_diagnostic": 0.01, "B3LYP-D4_zero_point_energy_kJ_per_mol": 23.4, "symmetry_number": 1, "searched": {"relaxations by the learned potential": 88, "constitutions ranked by DFT": 1, "forms that DFT began to relax": 1}, "its_clusters_with_outer_waters": [{"hydrogen_bonds_given_to_the_outer_waters": 1, "hydrogen_bonds_taken_from_them": 2, "ωB97M-V_charge_on_them_e": 0.17, "ωB97M-V_chemical_potential_less_that_with_no_outer_waters_kJ_per_mol": -12.1}, {"hydrogen_bonds_given_to_the_outer_waters": 1, "hydrogen_bonds_taken_from_them": 1, "ωB97M-V_charge_on_them_e": 0.16, "ωB97M-V_chemical_potential_less_that_with_no_outer_waters_kJ_per_mol": -9.1}, {"hydrogen_bonds_given_to_the_outer_waters": 1, "hydrogen_bonds_taken_from_them": 2, "ωB97M-V_charge_on_them_e": 0.17, "ωB97M-V_chemical_potential_less_that_with_no_outer_waters_kJ_per_mol": -8.6}]}, {"species": "[MoF₇]⁻", "spin": "singlet", "coordination_number": 7, "shape": "capped octahedral", "bonds_to_the_centre": [{"donor": "F", "B3LYP-D4_lengths_Å": [1.881, 1.881, 1.884, 1.894, 1.901, 1.903, 1.912], "ωB97M-V_bond_orders": [0.73, 0.73, 0.73, 0.71, 0.68, 0.68, 0.66]}], "ωB97M-V_charges_e": {"Mo": 2.37, "F, on average": -0.48}, "ωB97M-V_levels_eV": {"highest filled": -12.963, "lowest empty": -2.24}, "ωB97M-V_dipole_D": 1.62, "ωB97M-V_SMD_solvation_energy_kJ_per_mol": -195.4, "CCSD_T1_diagnostic": 0.0229, "B3LYP-D4_zero_point_energy_kJ_per_mol": 41.9, "B3LYP-D4_symmetric_stretch_of_the_bonds_to_the_centre_cm⁻¹": 661, "symmetry_number": 3, "searched": {"relaxations by the learned potential": 880, "constitutions ranked by DFT": 4, "forms that DFT began to relax": 9}, "B3LYP-D4_harmonic_wavenumbers_cm⁻¹": "9 48 262 294 300 312 318 325 344 409 412 476 502 514 604 609 609 661", "B3LYP-D4_atoms_Å": "Mo 0.000 0.000 0.000; F 1.320 1.300 0.323; F -1.494 -1.060 0.515; F -1.049 1.401 0.743; F 0.378 -0.263 1.856; F 1.051 -0.020 -1.576; F -1.229 0.342 -1.386; F 0.766 -1.718 -0.003", "its_clusters_with_outer_waters": [{"hydrogen_bonds_given_to_the_outer_waters": 0, "hydrogen_bonds_taken_from_them": 3, "ωB97M-V_charge_on_them_e": -0.09, "B3LYP-D4_bonds_to_the_centre_Å": {"F": [1.865, 1.873, 1.873, 1.886, 1.89, 1.925, 1.942]}, "ωB97M-V_chemical_potential_less_that_with_no_outer_waters_kJ_per_mol": 28.7}], "the_first_cluster's_B3LYP-D4_atoms_Å": "Mo 0.000 0.000 0.000; F 0.946 1.387 0.831; F -1.651 -0.922 -0.360; F -1.293 1.448 0.045; F -0.610 -0.180 1.780; F 1.748 -0.175 -0.686; F -0.235 0.366 -1.814; F 0.443 -1.786 0.347; O 1.350 2.915 -3.063; H 1.757 3.635 -3.567; H 1.017 2.279 -3.743; O -6.186 1.864 -3.889; H -5.823 2.150 -3.022; H -6.138 0.882 -3.836; O -3.745 2.558 1.076; H -2.872 2.151 0.945; H -4.134 2.552 0.171; O -3.505 0.026 -2.268; H -2.899 -0.359 -1.610; H -2.962 0.190 -3.077; O -2.246 0.589 -4.643; H -2.813 1.384 -4.865; H -2.498 -0.094 -5.283; O -3.794 2.734 -5.063; H -4.674 2.418 -4.745; H -3.482 3.330 -4.344; O -4.659 2.432 -1.561; H -4.099 3.121 -1.990; H -4.206 1.581 -1.777; O 0.415 1.069 -4.864; H -0.566 0.920 -4.811; H 0.592 1.309 -5.787; O -3.010 4.252 -2.869; H -2.138 4.120 -2.406; H -3.211 5.197 -2.799; O -0.732 3.789 -1.521; H 0.018 3.476 -2.087; H -0.936 3.035 -0.941; O -5.779 -0.894 -3.507; H -6.417 -1.279 -2.888; H -4.977 -0.703 -2.965; O 1.776 -1.205 -4.008; H 1.297 -0.414 -4.349; H 2.023 -1.701 -4.802"}], "run_times": ["a search by a learned potential (OrbMol-v2, with a cheap continuum), with single points by B3LYP-D4 in C-PCM water in PySCF, 3 runs (2 to 12 atoms): 18 to 117 s each on 8 vCPUs (AMD EPYC).", "relaxation of the likeliest forms by B3LYP-D4 in C-PCM water, in PySCF, 3 runs (9 atoms): 47 to 115 s each on 8 vCPUs (AMD EPYC, Intel Xeon).", "a search by a learned potential (OrbMol-v2, with a cheap continuum), with single points and forces by B3LYP-D4 in C-PCM water in PySCF (12 atoms): 122 s on 8 vCPUs (AMD EPYC).", "a search by a learned potential (OrbMol-v2, with a cheap continuum and a closed-shell stand-in for the centre), with single points and forces by B3LYP-D4 in C-PCM water in PySCF (9 atoms): 118 s on 8 vCPUs (AMD EPYC).", "relaxation of the likeliest forms by B3LYP-D4 in C-PCM water, in PySCF, 4 runs (2 to 8 atoms): 16 to 291 s each on 4 vCPUs (AMD EPYC, Intel Xeon).", "vibrations by B3LYP-D4 in C-PCM water, in PySCF, 4 runs (2 to 9 atoms): 5 to 220 s each on 4 vCPUs (AMD EPYC, Intel Xeon).", "def2-TZVPD single points in PySCF, in four functionals in SMD water, and in ωB97M-V also in C-PCM and a vacuum, 6 runs (2 to 9 atoms): 9 to 222 s each on 4 vCPUs (AMD EPYC, Intel Xeon).", "a search of outer waters by a learned potential (OrbMol-v2, with a cheap continuum), 5 runs (38 to 45 atoms): 374 to 877 s each on 32 vCPUs (AMD EPYC, Intel Xeon).", "relaxation with outer waters by B3LYP-D4 in C-PCM water, in PySCF, 7 runs (38 to 45 atoms): 313 to 1,120 s each on 16 vCPUs (AMD EPYC, Intel Xeon).", "a search of outer waters by a learned potential (OrbMol-v2, with a cheap continuum), with a closed-shell stand-in for the centre, 2 runs (44 to 45 atoms): 519 to 939 s each on 32 vCPUs (AMD EPYC, Intel Xeon).", "vibrations with outer waters by B3LYP-D4 in C-PCM water, in PySCF, 5 runs (38 to 44 atoms): 856 to 1,241 s each on 32 vCPUs (AMD EPYC).", "def2-TZVPD single points in PySCF, in three functionals in SMD water, 3 runs (38 atoms): 551 to 857 s each on 8 vCPUs (AMD EPYC, Intel Xeon).", "a search by a learned potential (OrbMol-v2, with a cheap continuum), with single points by B3LYP-D4 in C-PCM water in PySCF (8 atoms): 57 s on 16 vCPUs (AMD EPYC).", "a search by a learned potential (OrbMol-v2, with a cheap continuum), with single points and forces by B3LYP-D4 in C-PCM water in PySCF (8 atoms): 49 s on 16 vCPUs (AMD EPYC).", "a search by a learned potential (OrbMol-v2, with a cheap continuum and a closed-shell stand-in for the centre), with single points by B3LYP-D4 in C-PCM water in PySCF (8 atoms): 43 s on 16 vCPUs (AMD EPYC).", "a search by a learned potential (OrbMol-v2, with a cheap continuum and a closed-shell stand-in for the centre), with single points and forces by B3LYP-D4 in C-PCM water in PySCF (8 atoms): 44 s on 16 vCPUs (AMD EPYC).", "def2-TZVPD single points in PySCF, in three functionals in SMD water (44 atoms): 956 s on 16 vCPUs (AMD EPYC)."]}